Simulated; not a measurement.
{"formula": "Be3Mn4Si3O12S", "space_group": "P-43n", "property": "piezoelectric response", "method": {"name": "r²SCAN+U (U = 1.7 eV on Mn), from the Berry phases and stresses of strained cells, the Born charges and the vibrations at Γ, at 0 K, with those charges from Berry phases, and with the electronic permittivity in HSE06, in its magnetic order and averaged over that order's domains", "program": "dft", "known_error": "In our tests of r²SCAN on three crystals like wurtzite, d₃₃ was 2 to 20% from the measured one, and a soft crystal's coefficients, or those whose electrons' and atoms' parts largely cancel, can be much further off; none of those tests was on a magnet."}, "notes": ["Perturbation theory here doesn't take r²SCAN with spin, so the electronic permittivity, on which k² and g rest in part, is HSE06's. In our tests HSE06's electronic permittivity was 5% below the measured one in MnO, and 7 to 25% below PBEsol+U's in four oxides.", "The coefficients are the independent ones of one structural domain, in Voigt's notation, with x along a and y in the plane of a and b. e is for a held strain, and d for a free crystal. Both change sign in the inverted crystal.", "The remaining notes are on the crystal's structure and ground state.", "In our tests on oxides, the gap in r²SCAN with a U missed measured ones by 0.5 eV on average, and was about as often too wide as too narrow.", "r²SCAN+U can choose the wrong magnetic order, or give one to a crystal that really has none."], "values": {"largest_longitudinal_e_C_per_m2": 0.2, "largest_longitudinal_d_pC_per_N": 1.8, "largest_shear_d_pC_per_N": 3.1, "size_of_hydrostatic_d_pC_per_N": 0.0, "largest_longitudinal_g_mV_m_per_N": 30.4, "largest_thickness_coupling_k2_percent": 0.3, "largest_shear_thickness_coupling_k2_percent": 0.9, "largest_clamped_film_e31f_C_per_m2": 0.19, "largest_harvesting_figure_GPa": 0.61, "e_C_per_m2": {"e14": 0.17}, "d_pC_per_N": {"d14": 3.1}, "elastic_constants_GPa": {"C11": 171, "C12": 95.6, "C44": 54.9}}, "structure": {"cell": {"a": 8.296}, "sites": [["Be", "6c", 0.25, 0.5, 0], ["Mn", "8e", 0.171, 0.171, 0.171], ["Si", "6d", 0.25, 0, 0.5], ["O", "24i", 0.0828, 0.3589, 0.6414], ["S", "2a", 0, 0, 0]], "relaxed_in": "r²SCAN+U (U = 1.7 eV on Mn)", "starting_structure": "a calculated one from the Materials Project"}, "ground_state": {"method": "r²SCAN+U", "program": "dft", "energy_above_hull_meV_per_atom": 0, "magnetic_order": "antiferromagnetic"}, "notes_on_the_results": {"notes": ["The longitudinal e is largest in size along [111], at +0.20 C/m². Of that, −0.15 comes from the electrons with the atoms held, and +0.35 from the atoms' shifts, to which the vibration at 913 cm⁻¹ (64% O and 35% Si, by kinetic energy) gives +0.29.", "A plate's most nearly longitudinal thickness vibration has a coupling k² of up to 0.3%, with the plate's normal along [111]. Along it, the static permittivity with the cell held is 6.6, and the stiffness against stretching is 194 GPa. A shear thickness vibration's k² is up to 0.9%, with the normal along [110]. Its motion is along (x, y, z) = (0.00, 0.00, 1.00), with an e of 0.17 C/m² in size and a stiffness at zero field of 54.9 GPa. The static permittivity along that normal is 6.6.", "In a film that its substrate holds in the plane, the transverse coefficient e₃₁,f, which is the charge on its faces for a stretch in the plane, is up to 0.19 C/m² in size, with the film's normal along (x, y, z) = (0.52, 0.52, 0.67). With that normal, e₃₁,f is −0.19 C/m² for a stretch along (x, y, z) = (0.71, −0.71, 0.00), against −0.16 for one across that. Of the −0.19, +0.14 comes from the electrons with the atoms held, and −0.33 from the atoms' shifts, to which the vibration at 913 cm⁻¹ (64% O and 35% Si, by kinetic energy) gives −0.27. The harvesting figure e₃₁,f²/ε is up to 0.61 GPa, with the normal along (x, y, z) = (0.53, 0.53, 0.67), where the film's relative permittivity is 6.6.", "In size, the largest longitudinal d is 1.8 pC/N, along [111]. The largest voltage coefficient g of a plate with electrodes on its faces, which is d over the free crystal's permittivity, both along its normal, is 30.4 mV m/N, along [111]. The largest shear coefficient of any cut is 3.1 pC/N in size, with the field along [001], and the shear in the plane normal to the field. The crystal isn't polar, so an equal pressure on all sides gives no polarisation.", "For comparison, the crystal was relaxed again and calculated wholly in PBEsol, with a U of 3.9 eV on Mn. Its volume there is the same. Its gap on the k-mesh is then 3.56 eV. That gives a largest longitudinal e of 0.19 C/m² and d of 1.8 pC/N. That relaxation, and any run in PBEsol with phonons or Berry phases, count in this record's times, but not in its values."]}, "run_times": {"this_property": ["r²SCAN+U finite-difference Γ-point phonons with their ground state (46 atoms, 3×3×3 k-mesh, spin-polarised): 32 min on 16 vCPUs (AMD EPYC).", "r²SCAN+U single point with Berry-phase polarisation, 42 runs (46 atoms, 3×3×3 k-mesh, spin-polarised): 23 to 49 s each on 16 vCPUs (AMD EPYC), summing to 25 min.", "HSE06 single point (46 atoms, 4 k-points, spin-polarised): 27 s on 16 vCPUs (AMD EPYC).", "HSE06 DFPT permittivity and Born charges with their ground state (46 atoms, 4 k-points, further k-points of its own for the field's response, spin-polarised): 12 min on 32 vCPUs (AMD EPYC).", "PBEsol+U single point, 2 runs (46 atoms, spin-polarised): 26 s (3×3×3 k-mesh) and 55 s (5×5×5 k-mesh) on 16 vCPUs (AMD EPYC).", "PBEsol+U relaxation (46 atoms, 3×3×3 k-mesh, spin-polarised, 6 steps): 33 s on 16 vCPUs (AMD EPYC).", "PBEsol+U single point with band energies, 2 runs (46 atoms, 5×5×5 k-mesh, spin-polarised): 80 s (bands at 31 k-points) and 1.9 min (bands at 71 k-points) on 16 vCPUs (AMD EPYC).", "PBEsol+U DFPT Γ-point phonons, permittivity and Born charges with their ground state (46 atoms, 3×3×3 k-mesh, further k-points of its own for the field's response, spin-polarised): 8.4 min on 16 vCPUs (AMD EPYC).", "PBEsol+U single point with Berry-phase polarisation, 5 runs (46 atoms, 3×3×3 k-mesh, spin-polarised): 15 to 29 s each on 16 vCPUs (AMD EPYC), summing to 1.8 min.", "Together these used 26 vCPU-hours."]}}